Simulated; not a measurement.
{"formula": "V6AuAl5", "space_group": "Immm", "property": "Bader charges", "method": {"name": "r²SCAN, with Bader's analysis of the density", "program": "our DFT code", "known_error": "In our tests on over 100 crystals, our DFT code's and VASP's mean charges of an element differed by 0.01 e in the median, and by about 0.3 e at most, in perchlorates, where our DFT code's match a calculation with all the electrons."}, "notes": ["Sites are numbered by element in the order of the structure's list, and are given only where an element's atoms differ by 0.05 e or more.", "A Bader charge is not an oxidation state: in a salt it's usually smaller, and in an alloy it also counts how the atoms share the space.", "Our own script averages the atoms' charges, and gives any maximum of the density on a bond between two like atoms of a non-metal or metalloid to those atoms.", "Electrons between the atoms, as in an electride, count as an atom's unless the density has a maximum there.", "The values leave out spin–orbit coupling.", "The remaining notes are on the crystal's structure and ground state.", "A non-collinear magnetic order, of which none was calculated, may be lower.", "r²SCAN can give a metal moments that are too large, or that the real one lacks, and can choose the wrong order.", "r²SCAN's large moments on V made several metals' volumes over 5% too large in our tests."], "structure": {"cell": {"a": 4.067, "b": 8.146, "c": 10.688}, "sites": [["V", "4g", 0, 0.2685, 0], ["V", "8l", 0, 0.2391, 0.3291], ["Au", "2b", 0, 0.5, 0.5], ["Al", "2c", 0.5, 0.5, 0], ["Al", "4i", 0, 0, 0.1524], ["Al", "4j", 0.5, 0, 0.3252]], "relaxed_in": "r²SCAN", "starting_structure": "a calculated one from the Alexandria database"}, "values": {"mean_charges_e": {"V": 0.35, "Au": -2.49, "Al": 0.08}, "charges_of_unlike_sites_e": {"Al1": -0.25, "Al2": 0.52, "Al3": -0.2}, "mean_basin_volumes_Å3": {"V": 13.4, "Au": 26.2, "Al": 14.1}}, "ground_state": {"method": "r²SCAN", "program": "our DFT code", "energy_above_hull_meV_per_atom": 0, "magnetic_order": "antiferromagnetic"}, "run_times": {"this_property": ["Our DFT code, r²SCAN single point with Bader charges (12 atoms, 540 k-points, spin-polarised): 49 s on 16 vCPUs (AMD EPYC)."]}}